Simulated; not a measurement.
{"subject": "Diffusion of Cu as an interstitial, at charge +2, along the (110) twin boundary of HfO2 (monoclinic)", "series": ["Interstitials diffusing along the (110) twin boundary of HfO2 (monoclinic), in which the moving element or its charge changes", "Diffusion of Cu as an interstitial, at charge +2, along grain boundaries of HfO2 (monoclinic), in which the boundary changes"], "method": "Plane-wave PAW r²SCAN, at a cutoff of 540 eV, with no spin–orbit coupling, zero-point energy, tunnelling or entropy. The periodic cell has 324 sites and one defect, 9.5 Å from its images. Its size is fixed, as are the atoms at its second boundary, 16.4 Å away. The perfect crystal's cell has 240 sites, and meshes that are about as dense. A learned potential proposed the defect's forms and the hops between them, some of several atoms at once, within about 4.5 Å of the boundary. An optimiser of ours then relaxed on r²SCAN's forces the forms that might be lowest, and the forms and saddles of the lowest routes, aiming at 0.03 eV/Å, on 2 k-points and with a Gaussian smearing of 0.01 eV. Hops in which atoms pass from site to site in a ring round the cell were left out. Each relaxed hop was traced from end to end, in steps that move no atom by more than about 0.7 Å, so a short one may have no points but its ends and its top. No frequencies were calculated. Each energy is a single point on 2 k-points, with a search for lower electronic states, extrapolated from a smearing of 0.01 eV. In the hybrids that search is the program's lighter one. The other methods are such single points on r²SCAN's deciding structures, on 2 k-points, scaled to their own volume of HfO2: HSE06 (510 eV, lengths × 1), DD-PBE0 (510 eV, lengths × 1.001) and PBEsol (510 eV, lengths × 0.9974). Lengths, charges and moments are r²SCAN's. DD-PBE0 is a dielectric-dependent hybrid, whose share of exact exchange, 0.22, is one over r²SCAN's electronic permittivity of the host. The cell's charge is fixed, on a uniform background, with no correction for its images. Levels are means over the k-points, counted from the perfect crystal's valence edge. One with little share near the defect is the host's. The cell's charge bends the bands, and so shifts them by tenths of an eV or more. A route is a chain of hops that carries Cu on without end, at least partly along the named direction, and its migration barrier is its highest point over that defect's lowest form. Each migration barrier counts from the lowest state in its own cell, so where the boundary binds the mover it can have a higher one than the crystal and still carry more.", "known_errors": "In random cases with a gap, a second search, twice as hard and on another potential, changed the easiest direction's value by 0.14 eV on average (10% of the mean value), and by over 0.1 eV in 2 of 12, and the other direction's by 0.05 eV on average (3% of the mean value), and by over 0.1 eV in 1 of 10. In tests, mostly of metals' grain boundaries, a new search in a cell of about twice the area changed the easiest direction's value by 0.15 eV on average (8% of the mean value), and by over 0.1 eV in 7 of 12, and the other direction's by 0.13 eV on average (6% of the mean value), and by over 0.1 eV in 3 of 11. One ordered boundary or interface at 0 K isn't a real one, which is more disordered and has many routes.", "lab_check": "This sort missed its lab check, of migration barriers in oxides. The mean error of r²SCAN was 2.69 eV for 6 measured activation energies, none in HfO₂ (75% of their size, with all of ours too low). Differences between movers in one oxide were off by 2.33 eV, or 166% of their measured size. A measured one can include the cost of forming the defect, which a migration barrier doesn't.", "clean_boundary": {"method": "r²SCAN", "crystal": "monoclinic", "disorientation_deg": 91.54, "energy_J_m2": 0.547, "excess_volume_A": 0.09, "roomiest_hole_radius_A": 2.13, "roomiest_hole_radius_in_the_bulk_A": 2.03, "repeat_in_coincidence_cells": 1, "found_by": "A search of 1,166 trials on interatomic potentials, ranked by the learned PET-MAD, varied the grains' slide, the boundary's number of atoms and its repeat, at the crystal's composition. r²SCAN relaxed the lowest candidates, and this is the lowest of those that ended soundly, or the simplest that ties with it. A candidate whose thin grains transformed to their middles fell lower, so this form is metastable in this cell."}, "gap_of_the_perfect_crystal_eV": {"r²SCAN": 4.59, "HSE06": 5.68, "DD-PBE0": 6.15, "PBEsol": 4.0}, "in_the_perfect_crystal": [{"defect": "Cu as an interstitial", "searched": {"PET-MAD": {"starts": 68, "forms": 1, "paths": 29}, "r²SCAN": {"forms": 3, "paths": 1, "further_tops_looked_at": 10}}, "forms": [{"form": "A", "Cu": {"neighbours_A": {"O": [1.91, 1.91, 1.91, 1.91]}, "next_atom_beyond_those_A": 2.55, "Voronoi_volume_A3": 9.3, "Bader_charge_e": 1.05, "moment_muB": 0.57}, "levels": {"r²SCAN": {"highest_filled": {"eV": 0.52, "share_near_the_defect": 0.85}, "lowest_empty": {"eV": 2.23, "share_near_the_defect": 0.93}, "cell_moment_muB": 1.0}, "HSE06": {"highest_filled": {"eV": 0.16, "share_near_the_defect": 0.64}, "lowest_empty": {"eV": 3.92, "share_near_the_defect": 0.92}, "cell_moment_muB": 1.0}}, "over_the_lowest_form_eV": {"r²SCAN": 0.0}}], "main_hops": [{"hop": 1, "between_forms": ["A", "A"], "atoms_that_move_A": [["Cu", 3.7]], "Cu_at_the_top": {"neighbours_A": {"O": [1.81, 1.85, 1.87, 1.9]}, "next_atom_beyond_those_A": 2.39, "Voronoi_volume_A3": 9.3, "Bader_charge_e": 0.95, "moment_muB": 0.49}, "levels": {"r²SCAN": {"highest_filled": {"eV": 0.01, "share_near_the_defect": 0.24}, "lowest_empty": {"eV": 0.67, "share_near_the_defect": 0.91}, "cell_moment_muB": 1.0}, "HSE06": {"highest_filled": {"eV": 0.01, "share_near_the_defect": 0.03}, "lowest_empty": {"eV": 2.05, "share_near_the_defect": 0.95}, "cell_moment_muB": 1.0}}, "top_over_its_two_ends_eV": {"r²SCAN": [3.18, 3.18]}, "top_over_the_lowest_form_eV": {"r²SCAN": 3.18}}], "lowest_route_in_any_direction": {"hops_in_a_repeat": 2, "repeat_A": 7.41, "highest_hop": 1, "migration_barrier_eV": {"r²SCAN": 3.18, "HSE06": 3.34, "DD-PBE0": 3.29, "PBEsol": 2.93}}}], "at_the_boundary": [{"defect": "Cu as an interstitial", "searched": {"PET-MAD": {"starts": 188, "forms": 16, "paths": 113}, "r²SCAN": {"forms": 18, "paths": 4, "further_tops_looked_at": 15}}, "forms": [{"form": "A", "Cu": {"height_A": 2.75, "neighbours_A": {"O": [1.87, 1.89, 1.94, 1.95]}, "next_atom_beyond_those_A": 2.57, "Voronoi_volume_A3": 9.7, "Bader_charge_e": 1.03, "moment_muB": 0.57}, "levels": {"r²SCAN": {"highest_filled": {"eV": 0.27, "share_near_the_defect": 0.85}, "lowest_empty": {"eV": 1.94, "share_near_the_defect": 0.93}, "cell_moment_muB": 1.0}, "HSE06": {"highest_filled": {"eV": 0.17, "share_near_the_defect": 0.0}, "lowest_empty": {"eV": 3.59, "share_near_the_defect": 0.93}, "cell_moment_muB": 1.0}}, "over_the_lowest_form_eV": {"r²SCAN": 0.0}}, {"form": "B", "Cu": {"height_A": 4.53, "neighbours_A": {"O": [1.88, 1.89, 1.92, 1.94]}, "next_atom_beyond_those_A": 2.54, "Voronoi_volume_A3": 9.4, "Bader_charge_e": 1.04, "moment_muB": 0.57}, "levels": {"r²SCAN": {"highest_filled": {"eV": 0.41, "share_near_the_defect": 0.86}, "lowest_empty": {"eV": 2.1, "share_near_the_defect": 0.93}, "cell_moment_muB": 1.0}, "HSE06": {"highest_filled": {"eV": 0.19, "share_near_the_defect": 0.0}, "lowest_empty": {"eV": 3.76, "share_near_the_defect": 0.92}, "cell_moment_muB": 1.0}}, "over_the_lowest_form_eV": {"r²SCAN": 0.05}}, {"form": "C", "Cu": {"height_A": 0.09, "neighbours_A": {"O": [1.89, 1.92, 1.97, 2.01]}, "next_atom_beyond_those_A": 2.32, "Voronoi_volume_A3": 9.1, "Bader_charge_e": 1.05, "moment_muB": 0.58}, "levels": {"r²SCAN": {"highest_filled": {"eV": 0.14, "share_near_the_defect": 0.0}, "lowest_empty": {"eV": 1.59, "share_near_the_defect": 0.92}, "cell_moment_muB": 1.0}}, "over_the_lowest_form_eV": {"r²SCAN": 0.43}}, {"form": "D", "Cu": {"height_A": 0.18, "neighbours_A": {"O": [1.89, 1.9, 1.93, 2.12, 2.3]}, "next_atom_beyond_those_A": 2.76, "Voronoi_volume_A3": 9.9, "Bader_charge_e": 1.09, "moment_muB": 0.6}, "atoms_between_sites": ["Cu", "Hf"], "host_atoms_well_off_their_sites": 1, "levels": {"r²SCAN": {"highest_filled": {"eV": 0.35, "share_near_the_defect": 0.87}, "lowest_empty": {"eV": 2.11, "share_near_the_defect": 0.93}, "cell_moment_muB": 1.0}}, "over_the_lowest_form_eV": {"r²SCAN": 0.63}}, {"form": "E", "Cu": {"height_A": 1.91, "neighbours_A": {"O": [1.93, 1.93, 2.01, 2.02]}, "next_atom_beyond_those_A": 2.27, "Voronoi_volume_A3": 9.1, "Bader_charge_e": 1.01, "moment_muB": 0.55}, "levels": {"r²SCAN": {"highest_filled": {"eV": 0.17, "share_near_the_defect": 0.0}, "lowest_empty": {"eV": 1.33, "share_near_the_defect": 0.93}, "cell_moment_muB": 1.0}}, "over_the_lowest_form_eV": {"r²SCAN": 0.75}}, {"form": "F", "Cu": {"height_A": 1.03, "neighbours_A": {"O": [1.87, 1.88, 1.94, 1.99]}, "next_atom_beyond_those_A": 2.52, "Voronoi_volume_A3": 9.9, "Bader_charge_e": 1.03, "moment_muB": 0.56}, "levels": {"r²SCAN": {"highest_filled": {"eV": 0.23, "share_near_the_defect": 0.85}, "lowest_empty": {"eV": 1.87, "share_near_the_defect": 0.92}, "cell_moment_muB": 1.0}}, "over_the_lowest_form_eV": {"r²SCAN": 0.77}}], "main_hops": [{"hop": 1, "between_forms": ["D", "C"], "atoms_that_move_A": [["Hf", 0.85]], "Hf_at_the_top": {"height_A": 0.26, "neighbours_A": {"O": [1.97, 2.02, 2.03, 2.07, 2.13]}, "next_atom_beyond_those_A": 2.77, "Voronoi_volume_A3": 9.8, "Bader_charge_e": 2.67, "moment_muB": -0.0}, "levels": {"r²SCAN": {"highest_filled": {"eV": 0.27, "share_near_the_defect": 0.87}, "lowest_empty": {"eV": 2.01, "share_near_the_defect": 0.93}, "cell_moment_muB": 1.0}}, "top_over_its_two_ends_eV": {"r²SCAN": [0.21, 0.41]}, "top_over_the_lowest_form_eV": {"r²SCAN": 0.84}}, {"hop": 2, "between_forms": ["F", "E"], "atoms_that_move_A": [["Cu", 1.16]], "Cu_at_the_top": {"height_A": 1.5, "neighbours_A": {"O": [1.9, 1.95, 1.97, 2.17]}, "next_atom_beyond_those_A": 2.46, "Voronoi_volume_A3": 9.7, "Bader_charge_e": 1.0, "moment_muB": 0.53}, "levels": {"r²SCAN": {"highest_filled": {"eV": 0.17, "share_near_the_defect": 0.0}, "lowest_empty": {"eV": 1.06, "share_near_the_defect": 0.93}, "cell_moment_muB": 1.0}}, "top_over_its_two_ends_eV": {"r²SCAN": [0.32, 0.34]}, "top_over_the_lowest_form_eV": {"r²SCAN": 1.09}}, {"hop": 3, "between_forms": ["F", "C"], "atoms_that_move_A": [["Cu", 1.45]], "Cu_at_the_top": {"height_A": 0.47, "neighbours_A": {"O": [1.85, 1.92, 1.99, 2.13]}, "next_atom_beyond_those_A": 2.51, "Voronoi_volume_A3": 9.7, "Bader_charge_e": 1.02, "moment_muB": 0.55}, "levels": {"r²SCAN": {"highest_filled": {"eV": 0.17, "share_near_the_defect": 0.0}, "lowest_empty": {"eV": 0.97, "share_near_the_defect": 0.93}, "cell_moment_muB": 1.0}}, "top_over_its_two_ends_eV": {"r²SCAN": [0.49, 0.83]}, "top_over_the_lowest_form_eV": {"r²SCAN": 1.26}}, {"hop": 4, "between_forms": ["E", "D"], "atoms_that_move_A": [["Cu", 3.34], ["Hf", 1.44]], "Cu_at_the_top": {"height_A": 0.45, "neighbours_A": {"O": [1.8, 1.8, 1.96]}, "next_atom_beyond_those_A": 2.21, "Voronoi_volume_A3": 10.3, "Bader_charge_e": 1.06, "moment_muB": 0.56}, "levels": {"r²SCAN": {"highest_filled": {"eV": 0.2, "share_near_the_defect": 0.89}, "lowest_empty": {"eV": 1.33, "share_near_the_defect": 0.93}, "cell_moment_muB": 1.0}, "HSE06": {"highest_filled": {"eV": 0.17, "share_near_the_defect": 0.0}, "lowest_empty": {"eV": 2.87, "share_near_the_defect": 0.95}, "cell_moment_muB": 1.0}}, "top_over_its_two_ends_eV": {"r²SCAN": [1.68, 1.8]}, "top_over_the_lowest_form_eV": {"r²SCAN": 2.43}}], "lowest_route_along_[001]": {"hops_in_a_repeat": 8, "repeat_A": {"[001]": 0.84, "normal to [001]": 7.23}, "highest_hop": 4, "migration_barrier_eV": {"r²SCAN": 2.43, "HSE06": 2.46, "DD-PBE0": 2.45, "PBEsol": 2.21}}, "lowest_route_along_the_normal_to_[001]": {"hops_in_a_repeat": 8, "repeat_A": {"[001]": 0.84, "normal to [001]": 7.23}, "highest_hop": 4, "migration_barrier_eV": {"r²SCAN": 2.43, "HSE06": 2.46, "DD-PBE0": 2.45, "PBEsol": 2.21}}}], "result": {"in the perfect crystal": {"migration_barrier_eV": {"r²SCAN": 3.18, "HSE06": 3.34, "DD-PBE0": 3.29, "PBEsol": 2.93}}, "along [001]": {"migration_barrier_eV": {"r²SCAN": 2.43, "HSE06": 2.46, "DD-PBE0": 2.45, "PBEsol": 2.21}}, "along the normal to [001]": {"migration_barrier_eV": {"r²SCAN": 2.43, "HSE06": 2.46, "DD-PBE0": 2.45, "PBEsol": 2.21}}, "easiest_direction_less_the_perfect_crystal_eV": {"r²SCAN": -0.75, "HSE06": -0.87, "DD-PBE0": -0.84, "PBEsol": -0.71}, "agreement": "The methods agree on the sign. In r²SCAN, HSE06, DD-PBE0 and PBEsol the migration barrier is lower along the boundary. They span 0.16 eV, or 18% of the largest. A charged cell gives no segregation energy, so this doesn't say whether the boundary carries more or less than the crystal. A barrier can be higher only because the defect is bound.", "log10_rates": {"about": "The common logarithm of (kT/h) exp(−E/kT), per second, with that migration barrier as E. The prefactor is assumed, and entropies and correlation are left out, so it may be off by a few powers of ten. It's for a defect that is already there.", "at_400_C": {"easiest direction": {"r²SCAN": -5.0, "HSE06": -5.3, "DD-PBE0": -5.2, "PBEsol": -3.4, "spread": 1.9}, "perfect crystal": {"r²SCAN": -10.7, "HSE06": -11.9, "DD-PBE0": -11.5, "PBEsol": -8.8, "spread": 3.1}}, "at_1000_C": {"easiest direction": {"r²SCAN": 3.8, "HSE06": 3.7, "DD-PBE0": 3.7, "PBEsol": 4.7, "spread": 1.0}, "perfect crystal": {"r²SCAN": 0.8, "HSE06": 0.2, "DD-PBE0": 0.4, "PBEsol": 1.8, "spread": 1.6}}}}, "structures": {"of": "Cu as an interstitial, at the boundary, relaxed in r²SCAN", "cell_A": [[9.7484, 7.2311, 0.0], [-6.1364, 7.2311, 0.0], [0.0, 0.0, 32.7046]], "boundary_at_z_A": 16.35, "symbols": "O Hf O O O Hf O O Hf O O O Hf O O Hf O O O Hf O O Hf O O O Hf O O Hf O O O Hf O O Hf O O O Hf O Hf O O Hf Hf O O O O O O Hf Hf O O Hf Hf O O O O O O Hf Hf O O Hf Hf O O O O O O Hf Hf O O Hf O Hf O O O Hf O O Hf O O O Hf O Hf O O Hf Hf O O O O O O Hf Hf O O Hf Hf O O O O O O Hf Hf O O Hf Hf O O O O O O Hf Hf O O Hf Hf O O Hf Hf O O O O O O Hf Hf O O Hf Hf O O O O O O Hf Hf O O Hf Hf O O O O O O Hf Hf O O Hf O Hf O O O Hf O O Hf O O O Hf O Hf O O Hf Hf O O O O O O Hf Hf O O Hf Hf O O O O O O Hf Hf O O Hf Hf O O O O O O Hf Hf O O Hf Hf O O Hf Hf O O O O O O Hf Hf O O Hf Hf O O O O O O Hf Hf O O Hf Hf O O O O O O Hf Hf O O Hf O Hf O O O Hf O O Hf O O O Hf O Hf O O Hf Hf O O O O O O Hf Hf O O Hf Hf O O O O O O Hf Hf O O Hf Hf O O O O O O Hf Hf O O Hf Cu", "lowest_form_A": [[3.87, 0.85, 0.01], [1.39, 6.67, 0.08], [1.18, 1.12, 0.36], [-0.11, 6.23, 1.72], [2.53, 6.29, 1.74], [4.88, 0.76, 1.82], [2.33, 3.21, 1.88], [1.91, 6.83, 30.82], [4.46, 4.38, 30.88], [2.95, 2.68, 30.96], [0.32, 2.62, 30.99], [0.76, 4.74, 32.35], [1.81, 3.05, 32.62], [3.45, 4.46, 32.7], [3.03, 8.08, 0.01], [0.55, 13.9, 0.08], [0.34, 8.35, 0.36], [-0.95, 13.46, 1.72], [1.69, 13.52, 1.74], [4.03, 8.0, 1.82], [1.49, 10.44, 1.88], [1.07, 14.06, 30.82], [3.61, 11.61, 30.88], [2.11, 9.91, 30.96], [-0.53, 9.85, 30.99], [-0.08, 11.97, 32.35], [0.97, 10.28, 32.62], [2.61, 11.69, 32.7], [8.32, 8.08, 0.01], [5.84, 13.9, 0.08], [5.64, 8.35, 0.36], [4.35, 13.46, 1.72], [6.98, 13.52, 1.74], [9.33, 8.0, 1.82], [6.78, 10.44, 1.88], [6.36, 14.06, 30.82], [8.91, 11.61, 30.88], [7.4, 9.91, 30.96], [4.77, 9.85, 30.99], [5.22, 11.97, 32.35], [6.26, 10.28, 32.62], [7.9, 11.69, 32.7], [3.91, 4.57, 2.05], [-0.29, 2.84, 2.08], [1.17, 1.02, 3.23], [1.31, 6.5, 3.45], [1.27, 3.03, 3.6], [3.85, 0.56, 3.66], [0.06, 4.76, 3.81], [2.72, 4.75, 3.84], [2.53, 2.61, 5.26], [-0.12, 2.56, 5.3], [1.38, 6.86, 5.45], [3.97, 4.33, 5.51], [3.91, 0.89, 5.67], [4.02, 6.34, 5.95], [0.38, 4.58, 6.77], [1.31, 2.78, 7.02], [0.41, 6.58, 7.21], [3.02, 4.03, 7.3], [0.04, 1.12, 7.44], [2.68, 1.07, 7.47], [1.67, 6.15, 8.88], [4.32, 6.1, 8.93], [1.33, 3.18, 9.04], [3.94, 0.63, 9.11], [3.04, 4.43, 9.3], [3.97, 2.64, 9.59], [0.31, 0.87, 10.45], [0.44, 6.32, 10.65], [0.39, 2.89, 10.81], [2.95, 0.38, 10.88], [4.48, 4.65, 11.06], [1.83, 4.61, 11.08], [1.64, 2.48, 12.51], [4.3, 2.49, 12.57], [0.55, 6.61, 12.7], [3.07, 4.2, 12.71], [3.06, 0.72, 12.87], [3.24, 6.22, 13.08], [4.56, 4.36, 14.41], [0.44, 2.66, 14.28], [1.93, 4.12, 14.41], [-0.5, 6.45, 14.51], [1.84, 0.94, 14.56], [4.49, 0.98, 14.62], [3.15, 6.14, 15.94], [2.99, 0.57, 16.21], [0.48, 6.48, 16.38], [1.04, 2.73, 16.34], [2.61, 4.2, 16.32], [3.69, 2.52, 16.64], [4.1, 4.72, 17.99], [1.5, 4.56, 18.04], [0.02, 2.84, 18.15], [2.74, 0.32, 18.21], [0.15, 6.19, 18.4], [5.44, 0.91, 18.58], [3.68, 2.59, 19.48], [2.71, 4.32, 19.8], [3.64, 0.6, 20.0], [1.01, 3.1, 20.01], [4.09, 5.97, 20.18], [1.39, 6.07, 20.21], [2.38, 1.01, 21.6], [5.04, 1.07, 21.63], [2.7, 3.95, 21.79], [0.09, 6.51, 21.88], [0.97, 2.73, 22.04], [0.04, 4.52, 22.31], [3.65, 6.26, 23.07], [3.56, 0.83, 23.41], [3.62, 4.26, 23.6], [0.99, 6.85, 23.66], [4.84, 2.49, 23.77], [2.19, 2.54, 23.82], [2.34, 4.7, 25.22], [-0.31, 4.75, 25.26], [3.53, 0.41, 25.4], [0.9, 2.98, 25.48], [0.95, 6.41, 25.68], [0.88, 0.98, 25.94], [4.49, 2.74, 26.75], [3.54, 4.51, 27.04], [4.44, 0.72, 27.21], [1.85, 3.26, 27.25], [-0.49, 6.19, 27.39], [2.16, 6.24, 27.43], [3.18, 1.14, 28.86], [0.52, 1.15, 28.89], [3.45, 4.18, 29.04], [0.88, 6.65, 29.1], [1.75, 2.88, 29.26], [0.77, 4.64, 29.46], [-0.7, 6.46, 30.61], [4.35, 0.95, 30.67], [3.07, 11.8, 2.05], [-1.13, 10.07, 2.08], [0.33, 8.25, 3.23], [0.47, 13.73, 3.45], [0.43, 10.26, 3.6], [3.01, 7.8, 3.66], [-0.79, 11.99, 3.81], [1.88, 11.98, 3.84], [1.69, 9.85, 5.26], [-0.96, 9.8, 5.3], [0.54, 14.09, 5.45], [3.13, 11.56, 5.51], [3.07, 8.12, 5.67], [3.18, 13.57, 5.95], [-0.46, 11.81, 6.77], [0.47, 10.02, 7.02], [-0.43, 13.81, 7.21], [2.18, 11.26, 7.3], [-0.81, 8.35, 7.44], [1.84, 8.3, 7.47], [0.83, 13.38, 8.88], [3.48, 13.33, 8.93], [0.49, 10.42, 9.04], [3.1, 7.87, 9.11], [2.2, 11.66, 9.3], [3.14, 9.87, 9.59], [-0.53, 8.1, 10.45], [-0.4, 13.56, 10.65], [-0.46, 10.12, 10.81], [2.1, 7.62, 10.88], [3.63, 11.88, 11.06], [0.99, 11.84, 11.08], [0.79, 9.72, 12.51], [3.46, 9.72, 12.58], [-0.29, 13.84, 12.7], [2.22, 11.43, 12.72], [2.22, 7.95, 12.86], [2.39, 13.43, 13.1], [3.71, 11.57, 14.46], [-0.4, 9.9, 14.27], [1.12, 11.33, 14.44], [-1.34, 13.69, 14.51], [1.0, 8.17, 14.56], [3.64, 8.23, 14.62], [2.34, 13.36, 16.01], [2.15, 7.83, 16.19], [-0.37, 13.72, 16.36], [0.2, 9.94, 16.34], [1.85, 11.4, 16.34], [2.87, 9.7, 16.73], [3.33, 11.84, 18.09], [0.68, 11.8, 18.02], [-0.97, 10.24, 18.0], [1.87, 7.53, 18.25], [-0.65, 13.53, 18.4], [4.46, 8.03, 18.61], [2.72, 9.74, 19.53], [1.92, 11.69, 19.8], [2.97, 7.66, 20.09], [0.13, 10.38, 19.99], [3.19, 13.32, 20.16], [0.56, 13.31, 20.21], [1.55, 8.22, 21.59], [4.22, 8.26, 21.65], [1.86, 11.18, 21.76], [-0.7, 13.72, 21.91], [0.14, 9.95, 22.09], [-0.76, 11.73, 22.34], [2.8, 13.5, 23.08], [2.73, 8.05, 23.42], [2.78, 11.5, 23.59], [0.16, 14.07, 23.68], [4.0, 9.72, 23.75], [1.35, 9.77, 23.82], [1.5, 11.93, 25.22], [-1.15, 11.98, 25.27], [2.69, 7.64, 25.4], [0.06, 10.21, 25.5], [0.12, 13.64, 25.7], [0.04, 8.2, 25.94], [3.65, 9.96, 26.74], [2.71, 11.74, 27.03], [3.6, 7.96, 27.21], [1.01, 10.49, 27.25], [-1.33, 13.42, 27.4], [1.32, 13.47, 27.44], [2.34, 8.37, 28.86], [-0.33, 8.38, 28.89], [2.61, 11.41, 29.04], [0.04, 13.88, 29.1], [0.91, 10.12, 29.26], [-0.07, 11.87, 29.47], [-1.55, 13.69, 30.61], [3.51, 8.18, 30.67], [8.37, 11.8, 2.05], [4.16, 10.07, 2.08], [5.63, 8.25, 3.23], [5.76, 13.73, 3.45], [5.73, 10.26, 3.6], [8.3, 7.8, 3.66], [4.51, 11.99, 3.81], [7.17, 11.98, 3.84], [6.99, 9.85, 5.27], [4.34, 9.8, 5.3], [5.83, 14.09, 5.45], [8.42, 11.56, 5.51], [8.37, 8.12, 5.67], [8.47, 13.57, 5.95], [4.83, 11.81, 6.77], [5.76, 10.02, 7.02], [4.87, 13.81, 7.21], [7.48, 11.26, 7.3], [4.49, 8.35, 7.44], [7.14, 8.3, 7.47], [6.12, 13.38, 8.88], [8.77, 13.33, 8.93], [5.78, 10.42, 9.05], [8.4, 7.86, 9.11], [7.5, 11.66, 9.3], [8.43, 9.87, 9.59], [4.76, 8.1, 10.45], [4.89, 13.55, 10.66], [4.84, 10.12, 10.82], [7.41, 7.61, 10.89], [8.93, 11.88, 11.06], [6.28, 11.84, 11.08], [6.09, 9.72, 12.52], [8.75, 9.72, 12.57], [5.0, 13.83, 12.71], [7.52, 11.43, 12.72], [7.52, 7.94, 12.87], [7.68, 13.44, 13.1], [9.01, 11.58, 14.43], [4.91, 9.89, 14.3], [6.41, 11.33, 14.45], [3.96, 13.68, 14.52], [6.3, 8.17, 14.56], [8.94, 8.21, 14.62], [7.64, 13.36, 15.98], [7.44, 7.83, 16.23], [4.95, 13.7, 16.36], [5.51, 9.91, 16.38], [7.14, 11.39, 16.35], [8.18, 9.7, 16.7], [8.61, 11.85, 18.03], [5.99, 11.78, 18.03], [4.49, 10.08, 18.15], [7.12, 7.58, 18.23], [4.64, 13.52, 18.4], [9.76, 8.04, 18.53], [8.14, 9.83, 19.54], [7.18, 11.6, 19.78], [8.11, 7.85, 19.98], [5.42, 10.35, 20.01], [8.48, 13.32, 20.11], [5.82, 13.34, 20.2], [6.83, 8.24, 21.61], [9.48, 8.29, 21.65], [7.14, 11.2, 21.78], [4.54, 13.75, 21.88], [5.44, 9.97, 22.04], [4.5, 11.75, 22.32], [8.09, 13.5, 23.07], [8.03, 8.06, 23.41], [8.07, 11.5, 23.59], [5.44, 14.08, 23.66], [9.29, 9.74, 23.77], [6.65, 9.78, 23.82], [6.79, 11.94, 25.22], [4.14, 11.97, 25.26], [7.98, 7.65, 25.4], [5.36, 10.21, 25.48], [5.41, 13.65, 25.68], [5.33, 8.2, 25.94], [8.95, 9.97, 26.74], [8.0, 11.74, 27.03], [8.9, 7.96, 27.2], [6.3, 10.49, 27.24], [3.96, 13.42, 27.39], [6.61, 13.47, 27.44], [7.63, 8.37, 28.86], [4.97, 8.38, 28.89], [7.9, 11.41, 29.04], [5.34, 13.88, 29.1], [6.2, 10.12, 29.26], [5.22, 11.87, 29.46], [3.75, 13.69, 30.61], [8.8, 8.18, 30.67], [0.99, 8.97, 19.1]], "top_of_the_easiest_route_A": [[3.87, 0.85, 0.01], [1.39, 6.67, 0.08], [1.18, 1.12, 0.36], [-0.11, 6.23, 1.72], [2.53, 6.29, 1.74], [4.88, 0.76, 1.82], [2.33, 3.21, 1.88], [1.91, 6.83, 30.82], [4.46, 4.38, 30.88], [2.95, 2.68, 30.96], [0.32, 2.62, 30.99], [0.76, 4.74, 32.35], [1.81, 3.05, 32.62], [3.45, 4.46, 32.7], [3.03, 8.08, 0.01], [0.55, 13.9, 0.08], [0.34, 8.35, 0.36], [-0.95, 13.46, 1.72], [1.69, 13.52, 1.74], [4.03, 8.0, 1.82], [1.49, 10.44, 1.88], [1.07, 14.06, 30.82], [3.61, 11.61, 30.88], [2.11, 9.91, 30.96], [-0.53, 9.85, 30.99], [-0.08, 11.97, 32.35], [0.97, 10.28, 32.62], [2.61, 11.69, 32.7], [8.32, 8.08, 0.01], [5.84, 13.9, 0.08], [5.64, 8.35, 0.36], [4.35, 13.46, 1.72], [6.98, 13.52, 1.74], [9.33, 8.0, 1.82], [6.78, 10.44, 1.88], [6.36, 14.06, 30.82], [8.91, 11.61, 30.88], [7.4, 9.91, 30.96], [4.77, 9.85, 30.99], [5.22, 11.97, 32.35], [6.26, 10.28, 32.62], [7.9, 11.69, 32.7], [3.91, 4.57, 2.04], [-0.29, 2.84, 2.08], [1.17, 1.02, 3.23], [1.3, 6.49, 3.44], [1.27, 3.03, 3.6], [3.84, 0.56, 3.66], [0.04, 4.76, 3.81], [2.71, 4.74, 3.84], [2.52, 2.6, 5.27], [-0.13, 2.55, 5.3], [1.36, 6.86, 5.44], [3.95, 4.32, 5.51], [3.89, 0.88, 5.67], [3.99, 6.32, 5.96], [0.37, 4.56, 6.76], [1.29, 2.77, 7.02], [0.39, 6.57, 7.19], [3.01, 4.0, 7.3], [0.01, 1.1, 7.44], [2.66, 1.06, 7.47], [1.65, 6.12, 8.86], [4.3, 6.08, 8.94], [1.29, 3.17, 9.04], [3.91, 0.61, 9.11], [3.02, 4.4, 9.29], [3.94, 2.61, 9.6], [0.28, 0.84, 10.46], [0.42, 6.29, 10.6], [0.35, 2.87, 10.82], [2.91, 0.37, 10.91], [4.44, 4.61, 11.06], [1.8, 4.58, 11.07], [1.6, 2.46, 12.52], [4.27, 2.46, 12.63], [0.55, 6.54, 12.65], [3.03, 4.17, 12.7], [2.98, 0.68, 12.88], [3.21, 6.17, 13.08], [4.52, 4.31, 14.53], [0.42, 2.65, 14.34], [1.91, 4.12, 14.41], [-0.46, 6.36, 14.37], [1.65, 0.92, 14.5], [4.55, 0.93, 14.66], [3.01, 6.15, 15.95], [4.61, 0.64, 16.79], [0.22, 6.73, 16.46], [1.09, 2.81, 16.34], [2.75, 4.14, 16.29], [3.88, 2.52, 16.74], [4.23, 4.69, 18.07], [1.62, 4.6, 18.02], [0.11, 2.85, 18.15], [2.94, 0.2, 18.03], [0.32, 6.16, 18.58], [5.43, 0.85, 18.63], [3.76, 2.6, 19.54], [2.81, 4.37, 19.81], [3.68, 0.59, 20.0], [1.07, 3.17, 20.0], [4.07, 6.1, 20.17], [1.45, 6.08, 20.3], [2.4, 1.03, 21.6], [5.04, 1.08, 21.63], [2.75, 3.96, 21.79], [0.12, 6.54, 21.93], [1.01, 2.76, 22.04], [0.09, 4.54, 22.34], [3.67, 6.29, 23.09], [3.58, 0.85, 23.41], [3.65, 4.29, 23.6], [1.02, 6.87, 23.68], [4.87, 2.51, 23.78], [2.21, 2.56, 23.82], [2.36, 4.72, 25.23], [-0.29, 4.76, 25.27], [3.54, 0.44, 25.4], [0.93, 2.99, 25.48], [0.98, 6.43, 25.7], [0.89, 0.99, 25.94], [4.52, 2.75, 26.76], [3.56, 4.53, 27.04], [4.46, 0.74, 27.2], [1.87, 3.26, 27.25], [-0.48, 6.2, 27.4], [2.17, 6.25, 27.44], [3.19, 1.14, 28.86], [0.52, 1.16, 28.9], [3.45, 4.19, 29.05], [0.89, 6.65, 29.1], [1.76, 2.89, 29.25], [0.77, 4.64, 29.46], [-0.7, 6.46, 30.62], [4.35, 0.95, 30.67], [3.07, 11.8, 2.04], [-1.13, 10.07, 2.08], [0.33, 8.25, 3.23], [0.46, 13.72, 3.44], [0.43, 10.26, 3.6], [3.0, 7.79, 3.66], [-0.8, 11.99, 3.81], [1.87, 11.98, 3.84], [1.68, 9.84, 5.26], [-0.97, 9.78, 5.3], [0.52, 14.08, 5.45], [3.11, 11.55, 5.51], [3.06, 8.11, 5.67], [3.15, 13.56, 5.95], [-0.48, 11.79, 6.77], [0.45, 10.0, 7.01], [-0.45, 13.8, 7.21], [2.16, 11.24, 7.3], [-0.83, 8.34, 7.44], [1.82, 8.29, 7.46], [0.8, 13.36, 8.88], [3.45, 13.31, 8.93], [0.46, 10.39, 9.04], [3.08, 7.84, 9.1], [2.17, 11.64, 9.3], [3.11, 9.85, 9.58], [-0.56, 8.07, 10.45], [-0.44, 13.53, 10.66], [-0.49, 10.09, 10.79], [2.07, 7.6, 10.86], [3.59, 11.85, 11.06], [0.95, 11.8, 11.07], [0.75, 9.7, 12.5], [3.42, 9.68, 12.56], [-0.35, 13.8, 12.71], [2.18, 11.37, 12.71], [2.23, 7.91, 12.85], [2.3, 13.39, 13.04], [3.66, 11.54, 14.4], [-0.41, 9.86, 14.27], [1.1, 11.21, 14.5], [-1.4, 13.68, 14.55], [1.0, 8.1, 14.51], [3.6, 8.21, 14.62], [2.17, 13.35, 15.9], [2.09, 7.93, 16.26], [-0.48, 13.78, 16.4], [0.28, 9.62, 16.49], [1.91, 11.41, 16.36], [2.99, 9.73, 16.68], [3.37, 11.89, 18.05], [0.75, 11.8, 18.0], [-0.7, 10.28, 18.29], [1.88, 7.51, 18.25], [-0.66, 13.59, 18.45], [4.5, 8.1, 18.6], [2.88, 9.85, 19.53], [1.96, 11.63, 19.82], [2.86, 7.86, 20.01], [0.23, 10.41, 20.06], [3.24, 13.32, 20.15], [0.57, 13.34, 20.21], [1.55, 8.27, 21.62], [4.21, 8.32, 21.66], [1.9, 11.21, 21.8], [-0.72, 13.77, 21.88], [0.18, 9.98, 22.08], [-0.75, 11.77, 22.34], [2.84, 13.52, 23.09], [2.76, 8.08, 23.42], [2.82, 11.52, 23.6], [0.18, 14.1, 23.66], [4.02, 9.75, 23.78], [1.38, 9.8, 23.84], [1.52, 11.95, 25.23], [-1.12, 11.99, 25.27], [2.71, 7.66, 25.4], [0.09, 10.22, 25.5], [0.14, 13.66, 25.68], [0.05, 8.22, 25.95], [3.68, 9.98, 26.75], [2.72, 11.76, 27.04], [3.62, 7.97, 27.21], [1.03, 10.5, 27.25], [-1.32, 13.43, 27.4], [1.33, 13.48, 27.44], [2.35, 8.37, 28.86], [-0.32, 8.39, 28.9], [2.61, 11.43, 29.05], [0.05, 13.88, 29.09], [0.91, 10.12, 29.26], [-0.07, 11.87, 29.46], [-1.54, 13.69, 30.62], [3.51, 8.18, 30.67], [8.36, 11.8, 2.04], [4.16, 10.07, 2.08], [5.62, 8.25, 3.24], [5.76, 13.72, 3.44], [5.72, 10.26, 3.6], [8.3, 7.79, 3.66], [4.5, 11.99, 3.81], [7.16, 11.97, 3.84], [6.97, 9.84, 5.26], [4.33, 9.78, 5.3], [5.81, 14.08, 5.45], [8.41, 11.55, 5.5], [8.35, 8.11, 5.67], [8.45, 13.56, 5.94], [4.82, 11.8, 6.77], [5.74, 10.0, 7.01], [4.84, 13.8, 7.2], [7.46, 11.24, 7.3], [4.47, 8.33, 7.44], [7.11, 8.29, 7.47], [6.1, 13.36, 8.89], [8.75, 13.31, 8.91], [5.76, 10.4, 9.04], [8.36, 7.84, 9.11], [7.47, 11.64, 9.3], [8.4, 9.85, 9.59], [4.73, 8.08, 10.45], [4.85, 13.52, 10.64], [4.8, 10.1, 10.8], [7.35, 7.61, 10.88], [8.89, 11.87, 11.05], [6.25, 11.81, 11.07], [6.04, 9.71, 12.52], [8.7, 9.73, 12.56], [4.98, 13.76, 12.69], [7.46, 11.4, 12.71], [7.43, 7.94, 12.86], [7.68, 13.43, 13.09], [8.97, 11.56, 14.46], [4.88, 9.88, 14.34], [6.4, 11.3, 14.46], [3.8, 13.65, 14.43], [6.21, 8.14, 14.54], [8.82, 8.21, 14.57], [7.56, 13.34, 15.96], [7.36, 7.87, 16.22], [4.62, 13.46, 16.34], [5.62, 9.84, 16.39], [7.2, 11.34, 16.35], [8.28, 9.68, 16.68], [8.7, 11.88, 18.03], [6.05, 11.77, 18.01], [4.55, 10.11, 18.18], [7.18, 7.57, 18.22], [4.67, 13.5, 18.43], [9.9, 8.06, 18.56], [8.2, 9.83, 19.51], [7.25, 11.59, 19.78], [8.15, 7.84, 19.99], [5.52, 10.38, 20.01], [8.55, 13.31, 20.16], [5.88, 13.37, 20.18], [6.86, 8.26, 21.6], [9.51, 8.31, 21.64], [7.2, 11.22, 21.78], [4.58, 13.77, 21.88], [5.47, 9.99, 22.04], [4.54, 11.77, 22.32], [8.12, 13.52, 23.1], [8.05, 8.08, 23.4], [8.1, 11.51, 23.6], [5.47, 14.1, 23.66], [9.31, 9.75, 23.77], [6.67, 9.8, 23.82], [6.82, 11.95, 25.23], [4.17, 12.0, 25.27], [8.0, 7.66, 25.4], [5.38, 10.22, 25.48], [5.43, 13.66, 25.68], [5.34, 8.22, 25.94], [8.97, 9.98, 26.75], [8.02, 11.75, 27.04], [8.91, 7.97, 27.2], [6.32, 10.5, 27.25], [3.98, 13.43, 27.4], [6.62, 13.48, 27.44], [7.64, 8.37, 28.86], [4.98, 8.39, 28.9], [7.91, 11.42, 29.05], [5.34, 13.88, 29.09], [6.21, 10.12, 29.25], [5.22, 11.87, 29.46], [3.75, 13.69, 30.62], [8.8, 8.18, 30.67], [2.39, 0.07, 15.9]]}, "run_times": ["search for forms and paths on the learned potential PET-MAD (325 atoms): 17,080 s on 16 vCPUs (AMD EPYC 9755).", "r²SCAN relaxations of forms, paths and saddles in the DFT code, 51 runs (325 atoms): 66 to 432 s each on one H100.", "search for forms and paths on the learned potential PET-MAD, 13 runs (241 to 325 atoms): 1 to 5,083 s each on 8 vCPUs (AMD EPYC 9755).", "r²SCAN single point, with a search for lower electronic states, in the DFT code, 13 runs (240 to 325 atoms): 27 to 82 s each on one H100.", "HSE06 stresses of the perfect crystal, for its lattice, in the DFT code (12 atoms): 42 s on 16 vCPUs (AMD EPYC).", "HSE06 single point, with a search for lower electronic states, in the DFT code, 5 runs (241 to 325 atoms): 85 to 180 s each on one H100.", "r²SCAN electronic permittivity of the perfect crystal (12 atoms): 29 s on 16 vCPUs (AMD EPYC).", "DD-PBE0 stresses of the perfect crystal, for its lattice, in the DFT code (12 atoms): 34 s on 16 vCPUs (AMD EPYC).", "DD-PBE0 single point, with a search for lower electronic states, in the DFT code, 5 runs (241 to 325 atoms): 94 to 227 s each on one H100.", "PBEsol stresses of the perfect crystal, for its lattice, in the DFT code (12 atoms): 10 s on 16 vCPUs (AMD EPYC).", "PBEsol single point, with a search for lower electronic states, in the DFT code, 5 runs (241 to 325 atoms): 28 to 53 s each on one H100.", "r²SCAN single point, with a search for lower electronic states, in the DFT code (324 atoms): 47 s on one H200.", "HSE06 single point, with a search for lower electronic states, in the DFT code, 2 runs (240 to 324 atoms): 86 to 142 s each on one H200.", "DD-PBE0 single point, with a search for lower electronic states, in the DFT code, 2 runs (240 to 324 atoms): 99 to 173 s each on one H200.", "PBEsol single point, with a search for lower electronic states, in the DFT code, 2 runs (240 to 324 atoms): 21 to 27 s each on one H200.", "r²SCAN band edges of the perfect crystal (12 atoms): 5 s on 16 vCPUs (AMD EPYC).", "HSE06 band edges of the perfect crystal (12 atoms): 14 s on 16 vCPUs (AMD EPYC).", "DD-PBE0 band edges of the perfect crystal (12 atoms): 16 s on 16 vCPUs (AMD EPYC).", "PBEsol band edges of the perfect crystal (12 atoms): 4 s on 16 vCPUs (AMD EPYC).", "r²SCAN relaxations of forms, paths and saddles in the DFT code, 38 runs (241 atoms): 854 to 20,097 s each on 16 vCPUs (AMD EPYC 9755, Intel Xeon 6975P-C, Intel Xeon Platinum 8375C)."]}